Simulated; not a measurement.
{"material": "amorphous Si₀.₇Ca₀.₃O₁.₀₃N₀.₄₄ on GaN", "family": "amorphous insulators on GaN and silicon carbide", "design": {"channel": "GaN", "host": "Si", "guest": "Ca", "share": 0.3, "nitrogen": 0.3}, "what": "one periodic stack of amorphous Si₀.₇Ca₀.₃O₁.₀₃N₀.₄₄ and GaN(0001), with two interfaces", "formula": "Ca15Ga120H18N144O58Si35", "method": "Quenched from the melt with the learned potential PET-MAD, and partly relaxed in r²SCAN with the channel's inner planes held. The barriers use this stack's line-up, HSE06 edges for the channel, and dielectric-dependent PBE0 edges for the vibrating glass. The channel is two mirrored halves, whose backs are capped with hydrogen and face each other across a gap.", "check_against_measurements": {"summary": "Barriers for holes were compared with 18 photoemission values from three groups, mostly of simple oxides on GaN. A change of insulator within one group's values was 0.63 eV off, against 1.03 eV for predicting no change, but among the metal oxides alone it was hardly better than predicting no change. Barriers for electrons failed the same check (1.6 eV off, no better than no change), and oxynitrides, the interface's own dipole and the other properties are unchecked.", "properties": {"barrier for holes": {"bar": "missed, with an error in a change of 0.63 eV, where 0.5 was allowed and predicting no change gives 1.03", "least_change_taken_as_resolved": "0.65 eV"}}, "failed": {"barrier for electrons": "an error in a change of 1.63 eV, against a bar of 0.50 and 1.60 for predicting no change"}}, "known_limit": "Against 12 measured cases on GaN and SiC, ten of this method's conduction edges were within about 0.8 eV, as often high as low. MgO's was about 3 eV too low, and that of an oxide of Al and Ti 1.5 eV too high. So a change in the barrier for electrons between insulators was no better than predicting none.", "caveats": ["By our own rule, a cell is partly crystallised if its cations' strongest Bragg peak is over half a perfect crystal's. Glassy ones have 0.15 to 0.4 of it, and some lie between.", "The hybrid's gaps of these glasses can miss those of real films by about 2 eV either way. Silica's is 9.9 eV against a measured 8.9 (Afanas'ev and Stesmans, 2000), and MgO's barriers on GaN are 2.3 eV for holes and 0.1 for electrons, against a measured 1.2 and 2.8 (Supardan and colleagues, 2019)."], "against_photoemission": "This very pair wasn't compared. In the check's SiO₂ on GaN, the barrier for holes is within 0.1 eV of the median of 2 series of measurements (whose values span 1.2 eV). Nitrogen moves the valence edge, and this design may miss by another amount.", "quench_ps": 13.8, "partly_crystallised": false, "strongest_bragg_peak_of_the_cations": 0.211, "barriers_ev": {"electrons": 2.763, "holes": 0.468}, "r2scan_gap_at_one_k_point_ev": 0.265, "largest_force_left_ev_angstrom": 0.052, "structure_from_learned_potential": {"lattice_angstrom": [[9.567, 5.524, 0.0], [-9.567, 5.524, 0.0], [0.0, 0.0, 48.293]], "sites_fractional": [["Ga", 0.9972, 0.4784, 0.5789], ["Ga", 0.1643, 0.8271, 0.5836], ["Ga", 0.004, 0.0035, 0.5802], ["Ga", 0.1733, 0.3328, 0.577], ["Ga", 0.3391, 0.6679, 0.5816], ["Ga", 0.3337, 0.1619, 0.577], ["Ga", 0.4976, 0.4977, 0.5826], ["Ga", 0.6694, 0.8453, 0.5797], ["Ga", 0.4897, 0.9947, 0.586], ["Ga", 0.6665, 0.3337, 0.5794], ["Ga", 0.8364, 0.6719, 0.5795], ["Ga", 0.8433, 0.1853, 0.5811], ["N", 0.1641, 0.6588, 0.5698], ["N", 0.3301, 0.9912, 0.568], ["N", 0.1686, 0.1646, 0.5654], ["N", 0.3392, 0.5028, 0.5672], ["N", 0.4989, 0.8376, 0.5674], ["N", 0.5009, 0.3348, 0.5671], ["N", 0.6651, 0.6692, 0.5696], ["N", 0.8399, 0.0106, 0.5683], ["N", 0.6613, 0.1621, 0.57], ["N", 0.8365, 0.5015, 0.568], ["N", 0.0036, 0.8356, 0.5673], ["N", 0.0106, 0.3292, 0.5624], ["Ga", 0.1667, 0.666, 0.5282], ["Ga", 0.3334, 0.9974, 0.5275], ["Ga", 0.166, 0.1661, 0.5259], ["Ga", 0.3345, 0.5011, 0.5269], ["Ga", 0.4993, 0.8346, 0.5275], ["Ga", 0.5002, 0.3343, 0.5267], ["Ga", 0.6657, 0.6667, 0.5277], ["Ga", 0.8351, 0.0024, 0.5275], ["Ga", 0.6649, 0.1641, 0.5282], ["Ga", 0.8341, 0.5004, 0.527], ["Ga", 0.0018, 0.8343, 0.5271], ["Ga", 0.0008, 0.3327, 0.5243], ["N", 0.0, 0.5, 0.514], ["N", 0.1667, 0.8333, 0.514], ["N", 0.0, 0.0, 0.514], ["N", 0.1667, 0.3333, 0.514], ["N", 0.3333, 0.6667, 0.514], ["N", 0.3333, 0.1667, 0.514], ["N", 0.5, 0.5, 0.514], ["N", 0.6667, 0.8333, 0.514], ["N", 0.5, 0.0, 0.514], ["N", 0.6667, 0.3333, 0.514], ["N", 0.8333, 0.6667, 0.514], ["N", 0.8333, 0.1667, 0.514], ["Ga", 0.0, 0.5, 0.4734], ["Ga", 0.1667, 0.8333, 0.4734], ["Ga", 0.0, 0.0, 0.4734], ["Ga", 0.1667, 0.3333, 0.4734], ["Ga", 0.3333, 0.6667, 0.4734], ["Ga", 0.3333, 0.1667, 0.4734], ["Ga", 0.5, 0.5, 0.4734], ["Ga", 0.6667, 0.8333, 0.4734], ["Ga", 0.5, 0.0, 0.4734], ["Ga", 0.6667, 0.3333, 0.4734], ["Ga", 0.8333, 0.6667, 0.4734], ["Ga", 0.8333, 0.1667, 0.4734], ["N", 0.1667, 0.6667, 0.4602], ["N", 0.3333, 1.0, 0.4602], ["N", 0.1667, 0.1667, 0.4602], ["N", 0.3333, 0.5, 0.4602], ["N", 0.5, 0.8333, 0.4602], ["N", 0.5, 0.3333, 0.4602], ["N", 0.6667, 0.6667, 0.4602], ["N", 0.8333, 1.0, 0.4602], ["N", 0.6667, 0.1667, 0.4602], ["N", 0.8333, 0.5, 0.4602], ["N", 0.0, 0.8333, 0.4602], ["N", 1.0, 0.3333, 0.4602], ["Ga", 0.1667, 0.6667, 0.4196], ["Ga", 0.3333, 1.0, 0.4196], ["Ga", 0.1667, 0.1667, 0.4196], ["Ga", 0.3333, 0.5, 0.4196], ["Ga", 0.5, 0.8333, 0.4196], ["Ga", 0.5, 0.3333, 0.4196], ["Ga", 0.6667, 0.6667, 0.4196], ["Ga", 0.8333, 1.0, 0.4196], ["Ga", 0.6667, 0.1667, 0.4196], ["Ga", 0.8333, 0.5, 0.4196], ["Ga", 0.0, 0.8333, 0.4196], ["Ga", 1.0, 0.3333, 0.4196], ["N", 0.0, 0.5, 0.4064], ["N", 0.1667, 0.8333, 0.4064], ["N", 0.0, 0.0, 0.4064], ["N", 0.1667, 0.3333, 0.4064], ["N", 0.3333, 0.6667, 0.4064], ["N", 0.3333, 0.1667, 0.4064], ["N", 0.5, 0.5, 0.4064], ["N", 0.6667, 0.8333, 0.4064], ["N", 0.5, 0.0, 0.4064], ["N", 0.6667, 0.3333, 0.4064], ["N", 0.8333, 0.6667, 0.4064], ["N", 0.8333, 0.1667, 0.4064], ["Ga", 0.0, 0.5, 0.3659], ["Ga", 0.1667, 0.8333, 0.3659], ["Ga", 0.0, 0.0, 0.3659], ["Ga", 0.1667, 0.3333, 0.3659], ["Ga", 0.3333, 0.6667, 0.3659], ["Ga", 0.3333, 0.1667, 0.3659], ["Ga", 0.5, 0.5, 0.3659], ["Ga", 0.6667, 0.8333, 0.3659], ["Ga", 0.5, 0.0, 0.3659], ["Ga", 0.6667, 0.3333, 0.3659], ["Ga", 0.8333, 0.6667, 0.3659], ["Ga", 0.8333, 0.1667, 0.3659], ["N", 0.1667, 0.6667, 0.3526], ["N", 0.3333, 1.0, 0.3526], ["N", 0.1667, 0.1667, 0.3526], ["N", 0.3333, 0.5, 0.3526], ["N", 0.5, 0.8333, 0.3526], ["N", 0.5, 0.3333, 0.3526], ["N", 0.6667, 0.6667, 0.3526], ["N", 0.8333, 1.0, 0.3526], ["N", 0.6667, 0.1667, 0.3526], ["N", 0.8333, 0.5, 0.3526], ["N", 0.0, 0.8333, 0.3526], ["N", 1.0, 0.3333, 0.3526], ["H", 0.3333, 1.0, 0.3315], ["H", 0.1667, 0.1667, 0.3315], ["H", 0.3333, 0.5, 0.3315], ["H", 0.5, 0.8333, 0.3315], ["H", 0.6667, 0.6667, 0.3315], ["H", 0.6667, 0.1667, 0.3315], ["H", 0.8333, 0.5, 0.3315], ["H", 0.0, 0.8333, 0.3315], ["H", 1.0, 0.3333, 0.3315], ["Ga", 0.0016, 0.5046, 0.9993], ["Ga", 0.1692, 0.8354, 0.0003], ["Ga", 0.0026, 0.0064, 0.9999], ["Ga", 0.1731, 0.3368, 0.0005], ["Ga", 0.3306, 0.6686, 0.0012], ["Ga", 0.3361, 0.1663, 0.0005], ["Ga", 0.5059, 0.5059, 0.9993], ["Ga", 0.6708, 0.8361, 0.0007], ["Ga", 0.5032, 0.0004, 1.0], ["Ga", 0.6728, 0.3415, 0.0011], ["Ga", 0.8385, 0.6708, 0.0003], ["Ga", 0.8301, 0.1718, 0.9969], ["N", 0.166, 0.6689, 0.0147], ["N", 0.337, 0.0013, 0.0131], ["N", 0.1705, 0.169, 0.0141], ["N", 0.3387, 0.5044, 0.0129], ["N", 0.5019, 0.8329, 0.0131], ["N", 0.5006, 0.3365, 0.0122], ["N", 0.67, 0.6691, 0.014], ["N", 0.8354, 0.0077, 0.0122], ["N", 0.6671, 0.1705, 0.0132], ["N", 0.8387, 0.5055, 0.0149], ["N", 0.004, 0.8403, 0.0127], ["N", 0.0019, 0.3348, 0.011], ["Ga", 0.1658, 0.6665, 0.0543], ["Ga", 0.3339, 1.0, 0.0537], ["Ga", 0.1671, 0.1667, 0.054], ["Ga", 0.3346, 0.5007, 0.0537], ["Ga", 0.5002, 0.8331, 0.0537], ["Ga", 0.5002, 0.3341, 0.0535], ["Ga", 0.6672, 0.6667, 0.0539], ["Ga", 0.8339, 0.0017, 0.0532], ["Ga", 0.6672, 0.1671, 0.0535], ["Ga", 0.8346, 0.5011, 0.0543], ["Ga", 0.0005, 0.8342, 0.0535], ["Ga", 0.9997, 0.3334, 0.0528], ["N", 0.0, 0.5, 0.067], ["N", 0.1667, 0.8333, 0.067], ["N", 0.0, 0.0, 0.067], ["N", 0.1667, 0.3333, 0.067], ["N", 0.3333, 0.6667, 0.067], ["N", 0.3333, 0.1667, 0.067], ["N", 0.5, 0.5, 0.067], ["N", 0.6667, 0.8333, 0.067], ["N", 0.5, 0.0, 0.067], ["N", 0.6667, 0.3333, 0.067], ["N", 0.8333, 0.6667, 0.067], ["N", 0.8333, 0.1667, 0.067], ["Ga", 0.0, 0.5, 0.1076], ["Ga", 0.1667, 0.8333, 0.1076], ["Ga", 0.0, 0.0, 0.1076], ["Ga", 0.1667, 0.3333, 0.1076], ["Ga", 0.3333, 0.6667, 0.1076], ["Ga", 0.3333, 0.1667, 0.1076], ["Ga", 0.5, 0.5, 0.1076], ["Ga", 0.6667, 0.8333, 0.1076], ["Ga", 0.5, 0.0, 0.1076], ["Ga", 0.6667, 0.3333, 0.1076], ["Ga", 0.8333, 0.6667, 0.1076], ["Ga", 0.8333, 0.1667, 0.1076], ["N", 0.1667, 0.6667, 0.1208], ["N", 0.3333, 1.0, 0.1208], ["N", 0.1667, 0.1667, 0.1208], ["N", 0.3333, 0.5, 0.1208], ["N", 0.5, 0.8333, 0.1208], ["N", 0.5, 0.3333, 0.1208], ["N", 0.6667, 0.6667, 0.1208], ["N", 0.8333, 1.0, 0.1208], ["N", 0.6667, 0.1667, 0.1208], ["N", 0.8333, 0.5, 0.1208], ["N", 0.0, 0.8333, 0.1208], ["N", 1.0, 0.3333, 0.1208], ["Ga", 0.1667, 0.6667, 0.1613], ["Ga", 0.3333, 1.0, 0.1613], ["Ga", 0.1667, 0.1667, 0.1613], ["Ga", 0.3333, 0.5, 0.1613], ["Ga", 0.5, 0.8333, 0.1613], ["Ga", 0.5, 0.3333, 0.1613], ["Ga", 0.6667, 0.6667, 0.1613], ["Ga", 0.8333, 1.0, 0.1613], ["Ga", 0.6667, 0.1667, 0.1613], ["Ga", 0.8333, 0.5, 0.1613], ["Ga", 0.0, 0.8333, 0.1613], ["Ga", 1.0, 0.3333, 0.1613], ["N", 0.0, 0.5, 0.1746], ["N", 0.1667, 0.8333, 0.1746], ["N", 0.0, 0.0, 0.1746], ["N", 0.1667, 0.3333, 0.1746], ["N", 0.3333, 0.6667, 0.1746], ["N", 0.3333, 0.1667, 0.1746], ["N", 0.5, 0.5, 0.1746], ["N", 0.6667, 0.8333, 0.1746], ["N", 0.5, 0.0, 0.1746], ["N", 0.6667, 0.3333, 0.1746], ["N", 0.8333, 0.6667, 0.1746], ["N", 0.8333, 0.1667, 0.1746], ["Ga", 0.0, 0.5, 0.2151], ["Ga", 0.1667, 0.8333, 0.2151], ["Ga", 0.0, 0.0, 0.2151], ["Ga", 0.1667, 0.3333, 0.2151], ["Ga", 0.3333, 0.6667, 0.2151], ["Ga", 0.3333, 0.1667, 0.2151], ["Ga", 0.5, 0.5, 0.2151], ["Ga", 0.6667, 0.8333, 0.2151], ["Ga", 0.5, 0.0, 0.2151], ["Ga", 0.6667, 0.3333, 0.2151], ["Ga", 0.8333, 0.6667, 0.2151], ["Ga", 0.8333, 0.1667, 0.2151], ["N", 0.1667, 0.6667, 0.2284], ["N", 0.3333, 1.0, 0.2284], ["N", 0.1667, 0.1667, 0.2284], ["N", 0.3333, 0.5, 0.2284], ["N", 0.5, 0.8333, 0.2284], ["N", 0.5, 0.3333, 0.2284], ["N", 0.6667, 0.6667, 0.2284], ["N", 0.8333, 1.0, 0.2284], ["N", 0.6667, 0.1667, 0.2284], ["N", 0.8333, 0.5, 0.2284], ["N", 0.0, 0.8333, 0.2284], ["N", 1.0, 0.3333, 0.2284], ["H", 0.3333, 1.0, 0.2495], ["H", 0.1667, 0.1667, 0.2495], ["H", 0.3333, 0.5, 0.2495], ["H", 0.5, 0.8333, 0.2495], ["H", 0.6667, 0.6667, 0.2495], ["H", 0.6667, 0.1667, 0.2495], ["H", 0.8333, 0.5, 0.2495], ["H", 0.0, 0.8333, 0.2495], ["H", 1.0, 0.3333, 0.2495], ["N", 0.9151, 0.3349, 0.61], ["O", 0.4233, 0.1142, 0.7826], ["N", 0.1759, 0.3153, 0.6176], ["O", 0.2805, 0.6429, 0.9641], ["Ca", 0.3458, 0.975, 0.9296], ["O", 0.7669, 0.4279, 0.7198], ["O", 0.9629, 0.1474, 0.892], ["O", 0.0275, 0.7555, 0.7667], ["N", 0.5779, 0.8255, 0.6649], ["O", 0.1894, 0.1768, 0.9181], ["O", 0.4165, 0.9236, 0.888], ["Si", 0.3125, 0.1509, 0.8021], ["Si", 0.5533, 0.66, 0.8352], ["O", 0.8095, 0.482, 0.9177], ["Si", 0.1827, 0.1542, 0.6288], ["N", 0.6448, 0.4561, 0.6691], ["Ca", 0.5687, 0.369, 0.9237], ["Si", 0.904, 0.2756, 0.6848], ["O", 0.2578, 0.2685, 0.7368], ["Ca", 0.3389, 0.528, 0.9336], ["O", 0.1162, 0.5168, 0.6381], ["Si", 0.3213, 0.395, 0.6417], ["Si", 0.648, 0.9608, 0.8274], ["N", 0.693, 0.1612, 0.7393], ["Ca", 0.4724, 0.95, 0.7591], ["O", 0.7464, 0.7233, 0.7737], ["O", 0.8013, 0.0558, 0.8144], ["O", 0.6705, 0.3707, 0.6176], ["O", 0.6987, 0.7071, 0.9173], ["O", 0.165, 0.0208, 0.8083], ["O", 0.2379, 0.955, 0.67], ["O", 0.5827, 0.2031, 0.6917], ["O", 0.6719, 0.9078, 0.6158], ["O", 0.2163, 0.0097, 0.7448], ["N", 0.8265, 0.6633, 0.9609], ["O", 0.0302, 0.051, 0.9616], ["O", 0.4979, 0.9448, 0.7064], ["Si", 0.1579, 0.6693, 0.9498], ["Si", 0.996, 0.5067, 0.8367], ["Si", 0.8404, 0.5211, 0.9501], ["O", 0.0467, 0.4196, 0.8141], ["Si", 0.0529, 0.4174, 0.7811], ["O", 0.1849, 0.8211, 0.9622], ["O", 0.0627, 0.7969, 0.7131], ["Ca", 0.0325, 0.793, 0.8127], ["N", 0.2064, 0.2894, 0.8648], ["N", 0.9668, 0.3542, 0.7151], ["O", 0.5786, 0.8251, 0.7524], ["N", 0.99, 0.2451, 0.6601], ["Si", 0.1295, 0.2536, 0.8962], ["Si", 0.6898, 0.6814, 0.951], ["N", 0.9967, 0.5346, 0.9601], ["O", 0.5356, 0.5434, 0.9595], ["N", 0.9489, 0.8327, 0.6664], ["O", 0.3113, 0.1484, 0.9614], ["Si", 0.2861, 0.8794, 0.6461], ["Si", 0.5427, 0.6843, 0.7362], ["Si", 0.6997, 0.3668, 0.6889], ["Ca", 0.8524, 0.9822, 0.9266], ["Ca", 0.8386, 0.0052, 0.6556], ["Ca", 0.9204, 0.3564, 0.9086], ["Si", 0.5273, 0.1489, 0.8099], ["N", 0.3893, 0.6813, 0.6195], ["O", 0.5672, 0.1747, 0.9273], ["O", 0.5683, 0.5551, 0.8124], ["Ca", 0.1846, 0.5655, 0.7239], ["O", 0.2655, 0.2436, 0.6571], ["N", 0.9032, 0.4081, 0.7682], ["N", 0.4446, 0.9485, 0.6268], ["O", 0.5372, 0.0079, 0.8136], ["O", 0.9976, 0.054, 0.7505], ["Ca", 0.9015, 0.5219, 0.6364], ["O", 0.4229, 0.6753, 0.7116], ["O", 0.1448, 0.395, 0.9103], ["N", 0.4768, 0.4588, 0.6238], ["N", 0.3003, 0.7499, 0.6684], ["N", 0.1391, 0.8137, 0.624], ["Ca", 0.6826, 0.6835, 0.6734], ["Si", 0.0911, 0.9111, 0.6878], ["Si", 0.9988, 0.841, 0.6329], ["O", 0.7026, 0.3858, 0.9645], ["O", 0.6695, 0.6929, 0.7176], ["O", 0.5145, 0.9861, 0.9623], ["Si", 0.7857, 0.4207, 0.7918], ["O", 0.6928, 0.4739, 0.7752], ["Si", 0.0381, 0.3414, 0.6319], ["O", 0.8306, 0.3686, 0.6713], ["O", 0.8819, 0.526, 0.8163], ["N", 0.3826, 0.5723, 0.8457], ["O", 0.7613, 0.1139, 0.6876], ["Si", 0.8325, 0.3256, 0.7363], ["O", 0.7013, 0.8245, 0.9631], ["O", 0.6473, 0.9778, 0.8604], ["O", 0.1083, 0.053, 0.7015], ["O", 0.19, 0.6877, 0.9174], ["O", 0.5809, 0.8004, 0.8167], ["N", 0.1862, 0.4353, 0.7642], ["Si", 0.1394, 0.1004, 0.7348], ["Si", 0.3533, 0.4419, 0.8669], ["Si", 0.2804, 0.617, 0.6469], ["N", 0.4646, 0.4874, 0.8945], ["Si", 0.522, 0.8437, 0.6327], ["O", 0.111, 0.6668, 0.8409], ["Ca", 0.9715, 0.2067, 0.8457], ["O", 0.3163, 0.2906, 0.7891], ["N", 0.6778, 0.0195, 0.9149], ["Si", 0.5927, 0.6623, 0.8897], ["Si", 0.6159, 0.5727, 0.781], ["O", 0.2153, 0.3273, 0.9632], ["N", 0.6771, 0.7081, 0.8597], ["Si", 0.6331, 0.1025, 0.7074], ["O", 0.8603, 0.704, 0.6181], ["Ca", 0.2769, 0.6985, 0.8746], ["Si", 0.4555, 0.802, 0.6886], ["Si", 0.5638, 0.9272, 0.8906], ["Si", 0.1851, 0.1756, 0.9519], ["N", 0.0271, 0.0059, 0.621], ["Ca", 0.8367, 0.6566, 0.7387], ["O", 0.2579, 0.7857, 0.7435], ["O", 0.7943, 0.1709, 0.9587], ["Si", 0.309, 0.3814, 0.7627], ["O", 0.4304, 0.1921, 0.8281], ["N", 0.4768, 0.5304, 0.7573], ["O", 0.3126, 0.151, 0.6144], ["O", 0.9415, 0.3967, 0.8612], ["Si", 0.5825, 0.4097, 0.6377], ["O", 0.6867, 0.2714, 0.8057], ["Ca", 0.7982, 0.9494, 0.772], ["O", 0.5088, 0.7544, 0.8954], ["Si", 0.6425, 0.0948, 0.9414], ["Si", 0.1478, 0.8401, 0.7442], ["O", 0.3163, 0.5061, 0.6629]]}, "structure_after_r2scan": {"lattice_angstrom": [[9.567, 5.524, 0.0], [-9.567, 5.524, 0.0], [0.0, 0.0, 48.293]], "sites_fractional": [["Ga", 0.9948, 0.4764, 0.5794], ["Ga", 0.1618, 0.8244, 0.5841], ["Ga", 0.0019, 0.0007, 0.5808], ["Ga", 0.1707, 0.3302, 0.5775], ["Ga", 0.337, 0.6651, 0.5821], ["Ga", 0.3314, 0.1591, 0.5776], ["Ga", 0.4952, 0.4949, 0.5831], ["Ga", 0.6673, 0.8424, 0.5803], ["Ga", 0.4867, 0.9909, 0.5865], ["Ga", 0.6643, 0.3314, 0.5796], ["Ga", 0.8343, 0.669, 0.5797], ["Ga", 0.8402, 0.1831, 0.5815], ["N", 0.1623, 0.6567, 0.5699], ["N", 0.3282, 0.9889, 0.5682], ["N", 0.1664, 0.1623, 0.5657], ["N", 0.3369, 0.4998, 0.5675], ["N", 0.4974, 0.8351, 0.5677], ["N", 0.4985, 0.3323, 0.5673], ["N", 0.6631, 0.6667, 0.5698], ["N", 0.8378, 0.0083, 0.5688], ["N", 0.6592, 0.16, 0.57], ["N", 0.8345, 0.499, 0.5681], ["N", 0.0017, 0.8336, 0.5675], ["N", 0.0085, 0.3271, 0.5628], ["Ga", 0.1664, 0.6657, 0.5284], ["Ga", 0.3332, 0.997, 0.5277], ["Ga", 0.1659, 0.166, 0.5261], ["Ga", 0.3343, 0.5007, 0.5271], ["Ga", 0.4991, 0.8345, 0.5277], ["Ga", 0.4999, 0.3341, 0.5269], ["Ga", 0.6653, 0.6664, 0.5279], ["Ga", 0.8349, 0.0024, 0.5278], ["Ga", 0.6644, 0.1639, 0.5283], ["Ga", 0.8339, 0.5003, 0.5271], ["Ga", 0.0016, 0.8342, 0.5273], ["Ga", 0.0009, 0.3326, 0.5246], ["N", 0.0, 0.5, 0.514], ["N", 0.1667, 0.8333, 0.514], ["N", 0.0, 0.0, 0.514], ["N", 0.1667, 0.3333, 0.514], ["N", 0.3333, 0.6667, 0.514], ["N", 0.3333, 0.1667, 0.514], ["N", 0.5, 0.5, 0.514], ["N", 0.6667, 0.8333, 0.514], ["N", 0.5, 0.0, 0.514], ["N", 0.6667, 0.3333, 0.514], ["N", 0.8333, 0.6667, 0.514], ["N", 0.8333, 0.1667, 0.514], ["Ga", 0.0, 0.5, 0.4734], ["Ga", 0.1667, 0.8333, 0.4734], ["Ga", 0.0, 0.0, 0.4734], ["Ga", 0.1667, 0.3333, 0.4734], ["Ga", 0.3333, 0.6667, 0.4734], ["Ga", 0.3333, 0.1667, 0.4734], ["Ga", 0.5, 0.5, 0.4734], ["Ga", 0.6667, 0.8333, 0.4734], ["Ga", 0.5, 0.0, 0.4734], ["Ga", 0.6667, 0.3333, 0.4734], ["Ga", 0.8333, 0.6667, 0.4734], ["Ga", 0.8333, 0.1667, 0.4734], ["N", 0.1667, 0.6667, 0.4602], ["N", 0.3333, 1.0, 0.4602], ["N", 0.1667, 0.1667, 0.4602], ["N", 0.3333, 0.5, 0.4602], ["N", 0.5, 0.8333, 0.4602], ["N", 0.5, 0.3333, 0.4602], ["N", 0.6667, 0.6667, 0.4602], ["N", 0.8333, 1.0, 0.4602], ["N", 0.6667, 0.1667, 0.4602], ["N", 0.8333, 0.5, 0.4602], ["N", 0.0, 0.8333, 0.4602], ["N", 1.0, 0.3333, 0.4602], ["Ga", 0.1667, 0.6667, 0.4196], ["Ga", 0.3333, 1.0, 0.4196], ["Ga", 0.1667, 0.1667, 0.4196], ["Ga", 0.3333, 0.5, 0.4196], ["Ga", 0.5, 0.8333, 0.4196], ["Ga", 0.5, 0.3333, 0.4196], ["Ga", 0.6667, 0.6667, 0.4196], ["Ga", 0.8333, 1.0, 0.4196], ["Ga", 0.6667, 0.1667, 0.4196], ["Ga", 0.8333, 0.5, 0.4196], ["Ga", 0.0, 0.8333, 0.4196], ["Ga", 1.0, 0.3333, 0.4196], ["N", 0.0, 0.5, 0.4064], ["N", 0.1667, 0.8333, 0.4064], ["N", 0.0, 0.0, 0.4064], ["N", 0.1667, 0.3333, 0.4064], ["N", 0.3333, 0.6667, 0.4064], ["N", 0.3333, 0.1667, 0.4064], ["N", 0.5, 0.5, 0.4064], ["N", 0.6667, 0.8333, 0.4064], ["N", 0.5, 0.0, 0.4064], ["N", 0.6667, 0.3333, 0.4064], ["N", 0.8333, 0.6667, 0.4064], ["N", 0.8333, 0.1667, 0.4064], ["Ga", 0.0, 0.5, 0.3659], ["Ga", 0.1667, 0.8333, 0.3659], ["Ga", 0.0, 0.0, 0.3659], ["Ga", 0.1667, 0.3333, 0.3659], ["Ga", 0.3333, 0.6667, 0.3659], ["Ga", 0.3333, 0.1667, 0.3659], ["Ga", 0.5, 0.5, 0.3659], ["Ga", 0.6667, 0.8333, 0.3659], ["Ga", 0.5, 0.0, 0.3659], ["Ga", 0.6667, 0.3333, 0.3659], ["Ga", 0.8333, 0.6667, 0.3659], ["Ga", 0.8333, 0.1667, 0.3659], ["N", 0.1667, 0.6667, 0.3526], ["N", 0.3333, 1.0, 0.3526], ["N", 0.1667, 0.1667, 0.3526], ["N", 0.3333, 0.5, 0.3526], ["N", 0.5, 0.8333, 0.3526], ["N", 0.5, 0.3333, 0.3526], ["N", 0.6667, 0.6667, 0.3526], ["N", 0.8333, 1.0, 0.3526], ["N", 0.6667, 0.1667, 0.3526], ["N", 0.8333, 0.5, 0.3526], ["N", 0.0, 0.8333, 0.3526], ["N", 1.0, 0.3333, 0.3526], ["H", 0.3333, 1.0, 0.3315], ["H", 0.1667, 0.1667, 0.3315], ["H", 0.3333, 0.5, 0.3315], ["H", 0.5, 0.8333, 0.3315], ["H", 0.6667, 0.6667, 0.3315], ["H", 0.6667, 0.1667, 0.3315], ["H", 0.8333, 0.5, 0.3315], ["H", 0.0, 0.8333, 0.3315], ["H", 1.0, 0.3333, 0.3315], ["Ga", 0.9972, 0.5018, 0.0001], ["Ga", 0.1667, 0.8327, 0.9991], ["Ga", 0.9995, 0.0045, 0.0005], ["Ga", 0.1697, 0.3347, 0.0005], ["Ga", 0.3275, 0.6666, 0.0006], ["Ga", 0.3325, 0.1645, 0.0008], ["Ga", 0.5028, 0.5045, 0.9996], ["Ga", 0.6682, 0.8339, 0.0007], ["Ga", 0.5003, 0.0, 0.0003], ["Ga", 0.6689, 0.3395, 0.0009], ["Ga", 0.8347, 0.669, 0.0007], ["Ga", 0.8258, 0.1682, 0.9969], ["N", 0.1639, 0.6677, 0.0145], ["N", 0.3327, 0.9985, 0.0131], ["N", 0.1676, 0.1677, 0.0144], ["N", 0.3352, 0.5028, 0.013], ["N", 0.4991, 0.8314, 0.0128], ["N", 0.4976, 0.3348, 0.0125], ["N", 0.6672, 0.6677, 0.0145], ["N", 0.8324, 0.0054, 0.0125], ["N", 0.6649, 0.1696, 0.0133], ["N", 0.8345, 0.5035, 0.0151], ["N", 0.0026, 0.8384, 0.0125], ["N", 0.9983, 0.3318, 0.0112], ["Ga", 0.1659, 0.6668, 0.054], ["Ga", 0.333, 0.9993, 0.0535], ["Ga", 0.1668, 0.1668, 0.0541], ["Ga", 0.334, 0.5006, 0.0535], ["Ga", 0.4998, 0.8328, 0.0535], ["Ga", 0.4999, 0.3339, 0.0534], ["Ga", 0.6668, 0.6666, 0.0541], ["Ga", 0.8333, 0.0015, 0.0532], ["Ga", 0.667, 0.1673, 0.0534], ["Ga", 0.8339, 0.5008, 0.0543], ["Ga", 0.0007, 0.8339, 0.0533], ["Ga", 0.9991, 0.3327, 0.0527], ["N", 0.0, 0.5, 0.067], ["N", 0.1667, 0.8333, 0.067], ["N", 0.0, 0.0, 0.067], ["N", 0.1667, 0.3333, 0.067], ["N", 0.3333, 0.6667, 0.067], ["N", 0.3333, 0.1667, 0.067], ["N", 0.5, 0.5, 0.067], ["N", 0.6667, 0.8333, 0.067], ["N", 0.5, 0.0, 0.067], ["N", 0.6667, 0.3333, 0.067], ["N", 0.8333, 0.6667, 0.067], ["N", 0.8333, 0.1667, 0.067], ["Ga", 0.0, 0.5, 0.1076], ["Ga", 0.1667, 0.8333, 0.1076], ["Ga", 0.0, 0.0, 0.1076], ["Ga", 0.1667, 0.3333, 0.1076], ["Ga", 0.3333, 0.6667, 0.1076], ["Ga", 0.3333, 0.1667, 0.1076], ["Ga", 0.5, 0.5, 0.1076], ["Ga", 0.6667, 0.8333, 0.1076], ["Ga", 0.5, 0.0, 0.1076], ["Ga", 0.6667, 0.3333, 0.1076], ["Ga", 0.8333, 0.6667, 0.1076], ["Ga", 0.8333, 0.1667, 0.1076], ["N", 0.1667, 0.6667, 0.1208], ["N", 0.3333, 1.0, 0.1208], ["N", 0.1667, 0.1667, 0.1208], ["N", 0.3333, 0.5, 0.1208], ["N", 0.5, 0.8333, 0.1208], ["N", 0.5, 0.3333, 0.1208], ["N", 0.6667, 0.6667, 0.1208], ["N", 0.8333, 1.0, 0.1208], ["N", 0.6667, 0.1667, 0.1208], ["N", 0.8333, 0.5, 0.1208], ["N", 0.0, 0.8333, 0.1208], ["N", 1.0, 0.3333, 0.1208], ["Ga", 0.1667, 0.6667, 0.1613], ["Ga", 0.3333, 1.0, 0.1613], ["Ga", 0.1667, 0.1667, 0.1613], ["Ga", 0.3333, 0.5, 0.1613], ["Ga", 0.5, 0.8333, 0.1613], ["Ga", 0.5, 0.3333, 0.1613], ["Ga", 0.6667, 0.6667, 0.1613], ["Ga", 0.8333, 1.0, 0.1613], ["Ga", 0.6667, 0.1667, 0.1613], ["Ga", 0.8333, 0.5, 0.1613], ["Ga", 0.0, 0.8333, 0.1613], ["Ga", 1.0, 0.3333, 0.1613], ["N", 0.0, 0.5, 0.1746], ["N", 0.1667, 0.8333, 0.1746], ["N", 0.0, 0.0, 0.1746], ["N", 0.1667, 0.3333, 0.1746], ["N", 0.3333, 0.6667, 0.1746], ["N", 0.3333, 0.1667, 0.1746], ["N", 0.5, 0.5, 0.1746], ["N", 0.6667, 0.8333, 0.1746], ["N", 0.5, 0.0, 0.1746], ["N", 0.6667, 0.3333, 0.1746], ["N", 0.8333, 0.6667, 0.1746], ["N", 0.8333, 0.1667, 0.1746], ["Ga", 0.0, 0.5, 0.2151], ["Ga", 0.1667, 0.8333, 0.2151], ["Ga", 0.0, 0.0, 0.2151], ["Ga", 0.1667, 0.3333, 0.2151], ["Ga", 0.3333, 0.6667, 0.2151], ["Ga", 0.3333, 0.1667, 0.2151], ["Ga", 0.5, 0.5, 0.2151], ["Ga", 0.6667, 0.8333, 0.2151], ["Ga", 0.5, 0.0, 0.2151], ["Ga", 0.6667, 0.3333, 0.2151], ["Ga", 0.8333, 0.6667, 0.2151], ["Ga", 0.8333, 0.1667, 0.2151], ["N", 0.1667, 0.6667, 0.2284], ["N", 0.3333, 1.0, 0.2284], ["N", 0.1667, 0.1667, 0.2284], ["N", 0.3333, 0.5, 0.2284], ["N", 0.5, 0.8333, 0.2284], ["N", 0.5, 0.3333, 0.2284], ["N", 0.6667, 0.6667, 0.2284], ["N", 0.8333, 1.0, 0.2284], ["N", 0.6667, 0.1667, 0.2284], ["N", 0.8333, 0.5, 0.2284], ["N", 0.0, 0.8333, 0.2284], ["N", 1.0, 0.3333, 0.2284], ["H", 0.3333, 1.0, 0.2495], ["H", 0.1667, 0.1667, 0.2495], ["H", 0.3333, 0.5, 0.2495], ["H", 0.5, 0.8333, 0.2495], ["H", 0.6667, 0.6667, 0.2495], ["H", 0.6667, 0.1667, 0.2495], ["H", 0.8333, 0.5, 0.2495], ["H", 0.0, 0.8333, 0.2495], ["H", 1.0, 0.3333, 0.2495], ["N", 0.9112, 0.3317, 0.6104], ["O", 0.4109, 0.1015, 0.7832], ["N", 0.1705, 0.31, 0.6181], ["O", 0.2752, 0.6373, 0.9635], ["Ca", 0.3402, 0.9865, 0.9299], ["O", 0.7538, 0.4149, 0.7203], ["O", 0.9544, 0.1479, 0.8939], ["O", 0.0149, 0.7387, 0.7669], ["N", 0.5698, 0.8165, 0.6657], ["O", 0.1791, 0.165, 0.9185], ["O", 0.3911, 0.8972, 0.8919], ["Si", 0.2994, 0.1364, 0.8027], ["Si", 0.5372, 0.6452, 0.8356], ["O", 0.8116, 0.4878, 0.918], ["Si", 0.1777, 0.1486, 0.6293], ["N", 0.6343, 0.444, 0.6696], ["Ca", 0.5769, 0.3686, 0.919], ["Si", 0.8949, 0.2664, 0.6855], ["O", 0.2421, 0.2511, 0.7379], ["Ca", 0.3423, 0.5269, 0.9329], ["O", 0.1091, 0.5099, 0.6393], ["Si", 0.3165, 0.3898, 0.642], ["Si", 0.6284, 0.9418, 0.8289], ["N", 0.6815, 0.1489, 0.7399], ["Ca", 0.4613, 0.9372, 0.7598], ["O", 0.732, 0.7073, 0.7746], ["O", 0.7851, 0.0387, 0.8173], ["O", 0.6669, 0.3663, 0.6177], ["O", 0.684, 0.6901, 0.9174], ["O", 0.1521, 0.0054, 0.8086], ["O", 0.2291, 0.9451, 0.6708], ["O", 0.5728, 0.1896, 0.6918], ["O", 0.6672, 0.8982, 0.6168], ["O", 0.2018, 0.9936, 0.7455], ["N", 0.82, 0.6592, 0.9615], ["O", 0.0241, 0.047, 0.9625], ["O", 0.4891, 0.9329, 0.7073], ["Si", 0.1487, 0.6577, 0.9494], ["Si", 0.9865, 0.4988, 0.8363], ["Si", 0.8344, 0.5182, 0.9507], ["O", 0.0312, 0.4056, 0.8145], ["Si", 0.0376, 0.4014, 0.7815], ["O", 0.1804, 0.8132, 0.9606], ["O", 0.0511, 0.7823, 0.7134], ["Ca", 0.016, 0.7798, 0.8131], ["N", 0.1948, 0.2693, 0.8644], ["N", 0.9557, 0.344, 0.716], ["O", 0.5675, 0.8114, 0.753], ["N", 0.9819, 0.2375, 0.6606], ["Si", 0.1233, 0.2434, 0.8961], ["Si", 0.6833, 0.6765, 0.951], ["N", 0.9888, 0.5283, 0.9614], ["O", 0.5294, 0.5424, 0.9608], ["N", 0.9404, 0.8198, 0.6666], ["O", 0.3028, 0.1424, 0.9622], ["Si", 0.2804, 0.873, 0.6467], ["Si", 0.53, 0.6699, 0.7369], ["Si", 0.6882, 0.3538, 0.6893], ["Ca", 0.8447, 0.9856, 0.9281], ["Ca", 0.8334, 0.9961, 0.6573], ["Ca", 0.954, 0.3994, 0.9096], ["Si", 0.5135, 0.1344, 0.8106], ["N", 0.3833, 0.675, 0.62], ["O", 0.5664, 0.1713, 0.9257], ["O", 0.5524, 0.5384, 0.8131], ["Ca", 0.1742, 0.5511, 0.7252], ["O", 0.2613, 0.2386, 0.6574], ["N", 0.8879, 0.3933, 0.769], ["N", 0.4395, 0.942, 0.6274], ["O", 0.5229, 0.9933, 0.814], ["O", 0.982, 0.0359, 0.7515], ["Ca", 0.8953, 0.5157, 0.6377], ["O", 0.4114, 0.6633, 0.7121], ["O", 0.1555, 0.393, 0.9089], ["N", 0.4725, 0.454, 0.6242], ["N", 0.2936, 0.7428, 0.6688], ["N", 0.1349, 0.8092, 0.6243], ["Ca", 0.6701, 0.6712, 0.6742], ["Si", 0.0807, 0.8979, 0.6884], ["Si", 0.9933, 0.8341, 0.6333], ["O", 0.6963, 0.3804, 0.9642], ["O", 0.6562, 0.6776, 0.7181], ["O", 0.5033, 0.9919, 0.9628], ["Si", 0.7709, 0.4058, 0.7926], ["O", 0.6771, 0.4576, 0.776], ["Si", 0.0318, 0.3351, 0.6327], ["O", 0.821, 0.3585, 0.6718], ["O", 0.8672, 0.5126, 0.8169], ["N", 0.367, 0.5572, 0.8465], ["O", 0.7536, 0.1035, 0.6884], ["Si", 0.8194, 0.3133, 0.7367], ["O", 0.6983, 0.8208, 0.9634], ["O", 0.6132, 0.9517, 0.8616], ["O", 0.0936, 0.0374, 0.7024], ["O", 0.1539, 0.6427, 0.9165], ["O", 0.5634, 0.7844, 0.8166], ["N", 0.1724, 0.4199, 0.7652], ["Si", 0.1242, 0.0836, 0.7357], ["Si", 0.3391, 0.4247, 0.8669], ["Si", 0.2739, 0.6103, 0.6474], ["N", 0.4548, 0.4695, 0.8938], ["Si", 0.5168, 0.8369, 0.6335], ["O", 0.1024, 0.6592, 0.8397], ["Ca", 0.9554, 0.1963, 0.8477], ["O", 0.304, 0.2766, 0.7901], ["N", 0.6548, 0.991, 0.9169], ["Si", 0.5792, 0.6465, 0.8893], ["Si", 0.6003, 0.5566, 0.7819], ["O", 0.2081, 0.3225, 0.9632], ["N", 0.663, 0.6983, 0.8597], ["Si", 0.6239, 0.0907, 0.708], ["O", 0.8564, 0.6975, 0.6181], ["Ca", 0.2608, 0.6781, 0.8742], ["Si", 0.4463, 0.7914, 0.6893], ["Si", 0.5397, 0.9019, 0.8927], ["Si", 0.1778, 0.1705, 0.9521], ["N", 0.0218, 0.0004, 0.6218], ["Ca", 0.8223, 0.6419, 0.7398], ["O", 0.2471, 0.7725, 0.744], ["O", 0.7853, 0.1566, 0.9588], ["Si", 0.295, 0.3658, 0.7635], ["O", 0.4153, 0.1747, 0.8291], ["N", 0.4625, 0.5164, 0.758], ["O", 0.3073, 0.1448, 0.6149], ["O", 0.9394, 0.3978, 0.8623], ["Si", 0.5753, 0.4002, 0.638], ["O", 0.6732, 0.2578, 0.8072], ["Ca", 0.7838, 0.9336, 0.7742], ["O", 0.4866, 0.7293, 0.8971], ["Si", 0.6339, 0.0864, 0.9409], ["Si", 0.1351, 0.8245, 0.7446], ["O", 0.3101, 0.4992, 0.6633]]}, "definitions": "The barrier for holes is the channel's valence edge less the insulator's, and that for electrons is the insulator's conduction edge less the channel's. By our own rule, the glass's valence edge passes over one filled level for every 20 anions, which in oxides usually puts it 0.2 to 0.7 eV under the highest, and with nitrogen can put it further. Its conduction edge passes over up to as many empty levels that are spread over fewer than ten atoms.", "run_times": ["r²SCAN and HSE06 on the channel's crystal (4 atoms): 11 s on 16 vCPUs (Intel Xeon).", "melt, quench and vibrations of the glass with PET-MAD, 6 runs (124 atoms): 1,446 to 1,558 s each on 4 vCPUs (Intel Xeon).", "r²SCAN relaxation of the glass in the DFT code, 6 runs (124 atoms): 259 to 602 s each on 16 vCPUs (Intel Xeon).", "levels of the glass in the DFT code, once with HSE06 and twice with dielectric-dependent PBE0, 6 runs (124 atoms): 374 to 1,084 s each on 16 vCPUs (Intel Xeon).", "melt and quench of the insulator on the channel with PET-MAD, 10 runs (300 atoms): 548 to 1,594 s each on 16 vCPUs (AMD EPYC, Intel Xeon).", "r²SCAN relaxation of the stack in the DFT code, 10 runs (390 atoms): 411 to 1,501 s each on 16 vCPUs (Intel Xeon)."]}